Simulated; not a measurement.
{"formula": "GaSb", "space_group": "F-43m", "property": "point defect", "of": {"defect": "Te on Sb's site"}, "method": {"name": "HSE06 supercell at one k-point, with the atoms relaxed from where r²SCAN+rVV10 left them after a search in PBEsol, and corrected for its size, with r²SCAN+rVV10's changes of energy in a larger supercell of 128 atoms", "program": "VASP 6.6.1, with our DFT code for the band gap and the permittivities, and pydefect 0.10.1 for the correction", "known_error": "Twenty donors' levels were 0.13 eV from measured ones on average, but the eight deeper than 0.1 eV were 0.3 off and the worst 1.2; those tests had no larger supercell and no relaxation in the hybrid."}, "notes": ["A DX centre isn't ruled out, since the search has missed that deep state of charge −1 in other such donors. Only the nearest neighbours are listed, so longer bonds may be left out.", "A shallow level's depth isn't the hybrid's own, since the model takes its mass and permittivity from the study in r²SCAN.", "The remaining notes are on the crystal's structure and ground state.", "Without spin–orbit coupling, a narrow gap in r²SCAN+rVV10 of a compound of Sb, Te, Hg or Tl can be too wide as well as too narrow.", "With spin–orbit coupling a gap in r²SCAN+rVV10 is usually too narrow, so it needn't be nearer the real one than the gap without."], "structure": {"cell": {"a": 6.104}, "sites": [["Ga", "4a", 0, 0, 0], ["Sb", "4c", 0.25, 0.25, 0.25]], "relaxed_in": "r²SCAN+rVV10", "starting_structure": "a calculated one from the Materials Project"}, "values": {"host_band_gap_eV": 0.87, "stable_charges": [1, 0], "further_charges_may_be_stable": true, "transition_levels": [{"charges": "+1/0", "above_valence_band_eV": 0.87, "below_conduction_band_eV": 0.0, "kind": "shallow donor"}]}, "ground_state": {"method": "r²SCAN+rVV10", "program": "our DFT code", "energy_above_hull_meV_per_atom": 0, "magnetic_order": "none"}, "notes_on_the_results": {"notes": ["Charges from +1 to −1 were calculated, in a supercell of 54 atoms whose images lie 12.9 Å apart. There, at one mean-value k-point, away from Γ, VASP relaxed nine defect structures with PBEsol, and then, with r²SCAN+rVV10, the best at each charge that the defect held. A relaxation stops, often at its first step in the second functional, once it is predicted to gain under 4 meV more in the first or 8 meV in the second, and that gain is counted. One that runs out of steps may have up to 50 meV left. The size correction (after Kumagai and Oba) uses a static permittivity of 16.2. Across a direct gap of only 0.52 eV that permittivity may be too large, and so the correction too small.", "VASP then relaxed the perfect cell and three of the defect's structures in HSE06, on the same lattice but without dispersion forces. The perfect cell's atoms hardly moved. The valence-band top is the perfect cell's highest level, moved by r²SCAN's step from its k-point to the true top, and the gap of 0.9 eV is HSE06's by our DFT code. These values leave out spin–orbit coupling, which narrows the ground state's gap by 0.22 eV.", "With r²SCAN+rVV10, VASP also relaxed the states that are stable or nearly so in a larger supercell, of 128 atoms whose images lie 17.3 Å apart, and corrected them likewise. That changed their energies by 0.00 eV at +1. HSE06 wasn't run in that cell, and its energies at those charges are given the same changes.", "As the Fermi level rises through the gap, the defect's charge goes from +1 to 0. (+1/0) is shallow: no deeper state of its electron was found, and a hydrogen-like model with a calculated band mass of 0.056 free-electron masses binds it by under 0.01 eV. No negative state was found to be stable in the gap.", "Counting from the valence-band top, the study from r²SCAN+rVV10's energies, in the same gap, has (+1/0) shallow, under 0.01 eV from the conduction-band bottom by a hydrogen-like model.", "At a charge of +1, it has 4 Ga at 2.73 to 2.76 Å, where Sb had 4 Ga at 2.64 Å.", "The defect's own relaxation in HSE06 gained 0.00 eV at +1, 0.01 eV at 0 and 0.01 eV at −1."]}, "run_times": {"this_property": ["Our DFT code, r²SCAN single point, 2 runs (2 atoms): 3 s (6×6×6 k-mesh) and 4 s (9×9×9 k-mesh) on 4 vCPUs (AMD EPYC).", "Our DFT code, r²SCAN single point with band energies, 3 runs (2 atoms, 7×7×7 k-mesh): from 3 s (bands at 9 k-points) to 5 s (bands at 83 k-points) on 4 vCPUs (AMD EPYC), summing to 12 s.", "Our DFT code, HSE06 single point with band energies (2 atoms, 7×7×7 k-mesh, bands at 3 k-points): 19 s on 16 vCPUs (AMD EPYC).", "Our DFT code, r²SCAN DFPT Γ-point phonons, permittivity and Born charges with their ground state (2 atoms, 9×9×9 k-mesh, 9×9×9 k-mesh for the density and further k-points of its own for the field's response): 13 s on 4 vCPUs (AMD EPYC).", "pydefect, finite-size charge corrections, 11 runs: 2 s each on 4 vCPUs, summing to 22 s.", "Its runs, timed or not, include those on the perfect crystal, and the semilocal search for the defect's structures."]}}